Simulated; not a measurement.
{"formula": "ZrTiO4", "space_group": "P2/c", "property": "electric field gradients and quadrupole couplings", "method": {"name": "r²SCAN", "program": "dft", "known_error": "In our tests on 74 crystals, 83 quadrupole couplings of various elements lay typically 10% from the measured ones, and within 25% four times in five, though small ones can be far off."}, "notes": ["The gradients are for atoms at rest. Vzz is the tensor's principal value of largest size. A coupling is the size of eQVzz/h, for the isotope's tabulated quadrupole moment Q (Stone, IAEA, INDC(NDS)-0833, 2021). A site's number counts its element's sites in the structure's order.", "The remaining notes are on the crystal's structure and ground state.", "In a wide-gap oxide of Ti, V, Nb, Ta, Mo or W, the gap in r²SCAN is typically 0 to 15% below the measured edge of absorption, by our tests."], "caution": "Some of these results are doubtful; see the notes after them.", "values": {"sites": {"Zr": {"Vzz_1e21_V_per_m2": -7.06, "asymmetry": 0.43, "isotope": "91Zr", "quadrupole_coupling_size_MHz": 30.0, "highest_NQR_line_MHz": 8.72}, "Ti": {"Vzz_1e21_V_per_m2": -6.05, "asymmetry": 0.28, "Vzz_axis": "at 47° to its shortest bond (to O)", "isotope": "49Ti", "quadrupole_coupling_size_MHz": 36.2, "highest_NQR_line_MHz": 7.68}, "O1": {"Vzz_1e21_V_per_m2": -2.29, "asymmetry": 0.53, "isotope": "17O", "quadrupole_coupling_size_MHz": 1.42, "highest_NQR_line_MHz": 0.406}, "O2": {"Vzz_1e21_V_per_m2": 1.77, "asymmetry": 1.0, "isotope": "17O", "quadrupole_coupling_size_MHz": 1.1, "highest_NQR_line_MHz": 0.29}}}, "structure": {"cell": {"a": 4.9, "b": 5.188, "c": 5.046, "beta": 97.33}, "sites": [["Zr", "2e", 0, 0.2369, 0.25], ["Ti", "2f", 0.5, 0.6947, 0.25], ["O", "4g", 0.239, 0.0778, 0.5913], ["O", "4g", 0.256, 0.4354, 0.9944]], "relaxed_in": "r²SCAN", "starting_structure": "a calculated one from the Alexandria database"}, "ground_state": {"method": "r²SCAN", "program": "dft", "energy_above_hull_meV_per_atom": 5, "magnetic_order": "none"}, "notes_on_the_results": {"notes": ["Where the asymmetry is near 1, Vzz's sign and axis say little."]}, "run_times": {"this_property": ["r²SCAN single point with electric field gradients (12 atoms, 300 k-points): 8 s on 4 vCPUs (AMD EPYC)."]}}